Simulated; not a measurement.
{"formula": "Sc2NiPt3Si4", "space_group": "P-4m2", "property": "magnetic ground state among collinear orders", "method": {"name": "r²SCAN", "program": "dft", "known_error": "On metals of V to Ni other than oxides and halides in our tests, it told rightly whether a magnet has a net moment or is an antiferromagnet in 82 of 96, made strong magnets' net moments 14% too large on average, and gave moments to 13 of 22 that have no magnetic order. Its competing phases and elements may have used any of our builds. Put on one zero, their energies agreed within 0.13 meV per atom in nine of ten, but about one magnetic run in fifty ended in another state."}, "notes": ["The moments are spins alone, and a site's is that within a sphere whose radius is about 0.4 of its atom's shortest bond.", "The values with spin–orbit coupling rest on a further run, with no atom moved and the spins started along c. All the others leave it out.", "Plain r²SCAN's moments in the antiferromagnetic metals that we tested were about right where the measured ones are large, but 1 to 2 μB too high where those are about 2 μB or less. Plain r²SCAN also gives moments, small or large, to many metals that have no magnetic order."], "caution": "Some of these results are doubtful; see the notes after them.", "values": {"magnetic_order": "antiferromagnetic", "kind_of_order_is_decided_in_this_method": false, "net_moment_μB_per_formula_unit": 0.0, "site_moments_μB": {"Ni": [0.47, -0.47]}, "with_spin_orbit": {"sizes_of_spin_moments_μB": {"Ni": 0.42}}, "without_it_on_the_same_k_points": {"sizes_of_spin_moments_μB": {"Ni": 0.42}}, "list_of_orders": [{"order": "parallel spins", "energy_meV_per_magnetic_atom": 0}, {"order": "the ground state's order (spins opposed in all of the Ni–Ni pairs at 3.87 Å and none at 10.46 Å)", "energy_meV_per_magnetic_atom": 2.4}, {"order": "spins opposed in none of the Ni–Ni pairs at 3.87 Å and all at 10.46 Å", "energy_meV_per_magnetic_atom": 2.8}, {"order": "spins opposed in all of the Ni–Ni pairs at 3.87 Å and all at 10.46 Å", "energy_meV_per_magnetic_atom": 3.0}]}, "structure": {"cell": {"a": 3.855, "c": 10.507}, "sites": [["Sc", "2g", 0, 0.5, 0.2288], ["Ni", "1a", 0, 0, 0], ["Pt", "1b", 0.5, 0.5, 0], ["Pt", "2g", 0, 0.5, 0.6398], ["Si", "1c", 0.5, 0.5, 0.5], ["Si", "1d", 0, 0, 0.5], ["Si", "2g", 0, 0.5, 0.8641]], "relaxed_in": "r²SCAN", "starting_structure": "a calculated one from the Alexandria database"}, "ground_state": {"method": "r²SCAN", "program": "dft", "energy_above_hull_meV_per_atom": 31}, "notes_on_the_results": {"notes": ["By their coarse meshes of k-points, the list's energies can be several meV off.", "The magnetic order is undecided, since the lowest states are too close to rank with confidence. One of them has a net moment of 0.6 μB per formula unit, and the values are for another. Spins are opposed in all of the Ni–Ni pairs at 3.85 Å and in none at 5.45 Å. The spins form alternating (110) layers, 2.7 Å apart.", "This is the lowest state found from eight collinear starts. The list's distances and energies, per Ni, are from rougher runs with fewer k-points, on the structure relaxed from parallel spins. With the two compared states relaxed and with the full k-points, this state lies 2.3 meV per Ni below parallel spins. The list leaves out further states, from +19.0 up."]}}